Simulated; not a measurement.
{"formula": "TiFe4Si2", "space_group": "P4_2/mnm", "property": "orbital make-up of the electronic states", "method": {"name": "r²SCAN, with Löwdin's projections of the states", "program": "our DFT code", "known_error": "In our tests on 61 crystals, our DFT code and VASP agreed within 0.05 eV on a centre and 1 point on a share nine times in ten, but another choice of orbitals often changes a share by 10 to 60% of itself, and typically moves a centre by 0.1 eV, or by 0.3 for an early metal's d and 0.7 for a metal's p."}, "notes": ["Our DFT code projects the states on free atoms' orbitals, made orthogonal by Löwdin's method, and our own script averages over energy, so counts and shares are approximate.", "A shell's centre is the mean energy of the middle 80% of its filled states, over all its element's atoms, and its marks are the means around their 10% and 90% points. Its count includes its share of the bonds, so a formally empty shell has one too.", "Energies are from the Fermi level, and states are counted down to −12 eV, or −17 for Ti 3d and Si 3p. A shell may have gaps between its marks, so its centre is a mean and needn't be a level. Weight in a distant band can pull a mark far out, and the centre too.", "Densities of states are of both spins, and are converged to about 5%, except beside narrow peaks and in dips. Those at the Fermi level are averaged over about 0.1 eV, so beside a steep edge they take in its tail.", "The rest of the states lies in shells that aren't named, such as most elements' outer s, or in no orbital, as between the atoms. Most metals' empty p shells aren't projected on, so their neighbours' counts and shares take in part of that weight.", "The remaining notes are on the crystal's structure and ground state.", "r²SCAN puts the magnetic metals Cr, Fe and Co too low in energy beside many of their compounds, so one that has been made can seem unstable, most of all where that element is among its competing phases.", "r²SCAN can give a metal moments that are too large, or that the real one lacks, and can choose the wrong order."], "structure": {"cell": {"a": 6.749, "c": 3.893}, "sites": [["Ti", "2a", 0, 0, 0], ["Fe", "8i", 0.14, 0.6067, 0], ["Si", "4f", 0.2882, 0.2882, 0]], "relaxed_in": "r²SCAN", "starting_structure": "a guess, made by putting other elements into a structure that a learned potential had relaxed, and scaling its cell"}, "values": {"filled_shells": {"Ti 3d": {"electrons_per_atom": 2.9, "centre_eV": -1.79, "lower_mark_eV": -5.2, "upper_mark_eV": -0.3}, "Fe 3d": {"electrons_per_atom": 6.8, "centre_eV": -2.58, "lower_mark_eV": -4.8, "upper_mark_eV": -0.7}, "Si 3p": {"electrons_per_atom": 3.3, "centre_eV": -3.96, "lower_mark_eV": -6.1, "upper_mark_eV": -1.2}}, "states_at_the_fermi_level_per_eV_per_atom": 0.6, "mean_states_per_eV_per_atom_in_ranges_from_the_fermi_level": {"−1.5 to 0 eV": 0.95, "−0.3 to 0 eV": 0.66, "0 to 0.3 eV": 0.58, "0 to 1.5 eV": 0.7}, "shares_at_the_fermi_level_percent": {"Fe 3d": 69, "Ti 3d": 15, "Si 3p": 8, "the rest": 7}, "states_at_the_fermi_level_per_eV_per_atom_of_its_element": {"Ti 3d": 0.65, "Fe 3d": 0.73, "Si 3p": 0.18}}, "ground_state": {"method": "r²SCAN", "program": "our DFT code", "energy_above_hull_meV_per_atom": 121, "magnetic_order": "ferromagnetic"}, "notes_on_the_results": {"notes": ["Within 1.5 eV of the Fermi level the density of states, per eV and atom and averaged over about 0.1 eV, is highest (1.27) at −1.25 eV. Within 1.5 eV of the Fermi level it is lowest (0.56) at +0.15 eV."]}, "run_times": {"this_property": ["Our DFT code, r²SCAN single point with density of states (14 atoms, 324 k-points, 1,700-point k-mesh for the density of states, spin-polarised): 66 s on 16 vCPUs (AMD EPYC)."]}}